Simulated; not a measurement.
{"formula": "ScWMn", "space_group": "Imma", "property": "orbital make-up of the electronic states", "method": {"name": "r²SCAN, with Löwdin's projections of the states", "program": "our DFT code", "known_error": "In our tests on 61 crystals, our DFT code and VASP agreed within 0.05 eV on a centre and 1 point on a share nine times in ten, but another choice of orbitals often changes a share by 10 to 60% of itself, and typically moves a centre by 0.1 eV, or by 0.3 for an early metal's d and 0.7 for a metal's p."}, "notes": ["Our DFT code projects the states on free atoms' orbitals, made orthogonal by Löwdin's method, and our own script averages over energy, so counts and shares are approximate.", "A shell's centre is the mean energy of the middle 80% of its filled states, over all its element's atoms, and its marks are the means around their 10% and 90% points. Its count includes its share of the bonds, so a formally empty shell has one too.", "Energies are from the Fermi level, and states are counted down to −12 eV, or −17 for Sc 3d and W 5d. A shell may have gaps between its marks, so its centre is a mean and needn't be a level. Weight in a distant band can pull a mark far out, and the centre too.", "Densities of states are of both spins, and are converged to about 5%, except beside narrow peaks and in dips. Those at the Fermi level are averaged over about 0.1 eV, so beside a steep edge they take in its tail.", "The rest of the states lies in shells that aren't named, such as most elements' outer s, or in no orbital, as between the atoms. Most metals' empty p shells aren't projected on, so their neighbours' counts and shares take in part of that weight.", "The d shell of Sc is wide enough to take in part of the neighbours' states, so its weight in the filled states and at the Fermi level can be too high.", "These states are calculated without spin–orbit coupling, which would split W 5d.", "The remaining notes are on the crystal's structure and ground state.", "r²SCAN can give a metal moments that are too large, or that the real one lacks, and can choose the wrong order."], "values": {"filled_shells": {"Sc 3d": {"electrons_per_atom": 1.8, "centre_eV": -1.47, "lower_mark_eV": -3.6, "upper_mark_eV": -0.2}, "W 5d": {"electrons_per_atom": 5.3, "centre_eV": -2.08, "lower_mark_eV": -3.8, "upper_mark_eV": -0.5}, "Mn 3d": {"electrons_per_atom": 5.8, "centre_eV": -2.0, "lower_mark_eV": -3.5, "upper_mark_eV": -0.5}}, "states_at_the_fermi_level_per_eV_per_atom": 0.78, "mean_states_per_eV_per_atom_in_ranges_from_the_fermi_level": {"−1.5 to 0 eV": 1.26, "−0.3 to 0 eV": 1.15, "0 to 0.3 eV": 0.66, "0 to 1.5 eV": 0.81}, "shares_at_the_fermi_level_percent": {"Sc 3d": 33, "Mn 3d": 29, "W 5d": 23, "the rest": 15}, "states_at_the_fermi_level_per_eV_per_atom_of_its_element": {"Sc 3d": 0.78, "W 5d": 0.55, "Mn 3d": 0.68}}, "structure": {"cell": {"a": 5.308, "b": 5.143, "c": 7.414}, "sites": [["Sc", "4e", 0, 0.25, 0.6248], ["W", "4a", 0, 0, 0], ["Mn", "4c", 0.25, 0.25, 0.25]], "relaxed_in": "r²SCAN", "starting_structure": "a calculated one from the Alexandria database"}, "ground_state": {"method": "r²SCAN", "program": "our DFT code", "energy_above_hull_meV_per_atom": 115, "magnetic_order": "antiferromagnetic"}, "notes_on_the_results": {"notes": ["Within 1.5 eV of the Fermi level the density of states, per eV and atom and averaged over about 0.1 eV, is highest (1.62) at −1.45 eV. Within 1.5 eV of the Fermi level it is lowest (0.63) at +0.45 eV."]}, "run_times": {"this_property": ["Our DFT code, r²SCAN single point with density of states (12 atoms, 245 k-points, 1,521-point k-mesh for the density of states, spin-polarised): 27 s on 16 vCPUs (AMD EPYC)."]}}